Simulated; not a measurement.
{"formula": "Ba12Pt5P", "space_group": "C2/m", "property": "orbital make-up of the electronic states", "method": {"name": "r²SCAN+rVV10, with Löwdin's projections of the states", "program": "our DFT code", "known_error": "In our tests on 61 crystals, our DFT code and VASP agreed within 0.05 eV on a centre and 1 point on a share nine times in ten, but another choice of orbitals often changes a share by 10 to 60% of itself, and typically moves a centre by 0.1 eV, or by 0.3 for an early metal's d and 0.7 for a metal's p."}, "notes": ["Our DFT code projects the states on free atoms' orbitals, made orthogonal by Löwdin's method, and our own script averages over energy, so counts and shares are approximate.", "A shell's centre is the mean energy of the middle 80% of its filled states, over all its element's atoms, and its marks are the means around their 10% and 90% points. Its count includes its share of the bonds, so a formally empty shell has one too.", "Energies are from the Fermi level, and states are counted down to −12 eV, or −17 for Ba 5p and P 3p. A shell may have gaps between its marks, so its centre is a mean and needn't be a level. Weight in a distant band can pull a mark far out, and the centre too.", "Densities of states are of both spins, and are converged to about 5%, except beside narrow peaks and in dips. Those at the Fermi level are averaged over about 0.1 eV, so beside a steep edge they take in its tail.", "The rest of the states lies in shells that aren't named, such as most elements' outer s, or in no orbital, as between the atoms. Most metals' empty p shells aren't projected on, so their neighbours' counts and shares take in part of that weight.", "The empty d shell of Ba is projected on for the shares, and not for the counts.", "The d shell of Ba is wide enough to take in part of the neighbours' states, so its weight at the Fermi level can be too high.", "These states are calculated without spin–orbit coupling, which would split Ba 5p and Pt 5d."], "structure": {"cell": {"a": 7.909, "b": 13.701, "c": 15.316, "beta": 99.69}, "sites": [["Ba", "4i", 0.2026, 0, 0.612], ["Ba", "4i", 0.369, 0, 0.1098], ["Ba", "8j", 0.1303, 0.1668, 0.8888], ["Ba", "8j", 0.2033, 0.3331, 0.6121], ["Pt", "2a", 0, 0, 0], ["Pt", "4g", 0, 0.3326, 0], ["Pt", "4h", 0, 0.1668, 0.5], ["P", "2d", 0, 0.5, 0.5]], "relaxed_in": "r²SCAN+rVV10", "starting_structure": "a calculated one from the Alexandria database"}, "values": {"filled_shells": {"Ba 5p": {"electrons_per_atom": 6.0, "centre_eV": -14.15, "lower_mark_eV": -14.4, "upper_mark_eV": -14.0}, "Pt 5d": {"electrons_per_atom": 9.5, "centre_eV": -2.99, "lower_mark_eV": -3.3, "upper_mark_eV": -2.7}, "P 3p": {"electrons_per_atom": 5.0, "centre_eV": -2.0, "lower_mark_eV": -2.7, "upper_mark_eV": -1.2}}, "states_at_the_fermi_level_per_eV_per_atom": 0.64, "mean_states_per_eV_per_atom_in_ranges_from_the_fermi_level": {"−1.5 to 0 eV": 0.41, "−0.3 to 0 eV": 0.58, "0 to 0.3 eV": 0.66, "0 to 1.5 eV": 1.17}, "shares_at_the_fermi_level_percent": {"Ba 5d": 64, "P 3p": 5, "Pt 5d": 2, "the rest": 30}, "states_at_the_fermi_level_per_eV_per_atom_of_its_element": {"Ba 5d": 0.61, "Pt 5d": 0.038, "P 3p": 0.58}}, "ground_state": {"method": "r²SCAN+rVV10", "program": "our DFT code", "energy_above_hull_meV_per_atom": 33, "magnetic_order": "none"}, "notes_on_the_results": {"notes": ["Within 1.5 eV of the Fermi level the density of states, per eV and atom and averaged over about 0.1 eV, is highest (1.92) at +1.35 eV. Unaveraged, it is under 0.002, as in a gap or a very light band, from about −1.86 to −1.46 eV."]}, "run_times": {"this_property": ["Our DFT code, r²SCAN+rVV10 single point with density of states, 2 runs (18 atoms, 108 k-points, 500-point k-mesh for the density of states): 2.6 min each on 16 vCPUs (AMD EPYC).", "Of these, the runs added for the analysis of the shells (methods run: r²SCAN+rVV10) used 42 vCPU-minutes.", "Of these, the runs added for the analysis of the Fermi level (methods run: r²SCAN+rVV10) used 41 vCPU-minutes.", "A calculation may also rest on runs that weren't added for it."]}}